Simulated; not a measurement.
{"material": "amorphous SiO₂/largely crystalline HfO₂ with an oxide layer of 75% Mo and 25% P", "family": "dipole layers between amorphous silica and largely crystalline hafnia", "design": {"dopant": "Mo", "codopant": "P", "share": 25}, "added_cations_1e14_per_cm2": {"Mo": 5.44, "P": 1.81}, "method": "Learned potentials made this structure. NEP89 quenched the two films, and PET-MAD relaxed them, and then, with every mass set to 25 u, melted the middle of the stack at 5000 K, held it at 3200 K for 4.5 ps, cooled it to 1400 K in 9 ps and then to 100 K, and relaxed it. r²SCAN at 500 eV (PAW, Γ point, dipole correction) then relaxed it for up to 12 steps, towards 0.12 eV/Å. Atoms tagged 0 stayed where the potentials put them, and those tagged 2 moved as one body. The undoped stacks' and crystalline oxides' values were calculated beforehand in the DFT code, with the same PAW files. A threshold shift is the vacuum step of a blank, which is the same stack with a layer of HfO₂, less this stack's. In trials with P alone, no chain of bonds joined the silica to the hafnia in 3 of 16 cells. The shift of such a cell is that of two separate faces with the oxide between them, and not of a bonded gate stack.", "check_against_measurements": "This method missed its check: for six elements, differences between mean shifts were 0.32 V off, where 0.25 was allowed and predicting no change gives 0.44. That supports a large change's direction, and not its size. The other quantities are unchecked. No measured shift was compared for Mo. No measured shift was compared for P.", "limits": "There is no silicon channel, gate metal or fixed charge, and the layer was put at the interface by hand. The potentials have no explicit long-range electrostatics. PET-MAD's energies favour large dipoles more than r²SCAN's do, so it probably exaggerates differences between layers. The slab's free faces can set its gap. The melt's height is fixed by an assumed volume for each oxide, which the added thickness mostly repeats.", "note": "This is one small glass. Its step scatters from glass to glass by 0.6 to 1.2 V, depending on the layer, so only the mean of many is a prediction. A state's shares are as the DFT code divides it among the atoms, and another division would give other shares.", "zero_of_the_shifts": "The blank only adds HfO₂ to HfO₂, which should shift nothing, yet its vacuum step lies 0.26 ± 0.05 V from that of the stack with no layer, for an unknown cause. So the zero of these shifts is unsure by about that much, and those from the blank were mostly more negative than the measured ones. This layer's mean shift is negative from the blank and positive from the stack with no layer, so the calculation doesn't show which way it moves a threshold.", "r2SCAN": {"vacuum_step_hafnia_less_silica_eV": -0.072, "slab_gap_eV": 1.099, "highest_filled_state_shares": {"O": 0.96, "Si": 0.0, "Hf": 0.04, "Mo": 0.0, "P": 0.0}, "lowest_empty_state_shares": {"O": 0.38, "Si": 0.01, "Hf": 0.01, "Mo": 0.6, "P": 0.01}, "threshold_shift_V": -1.342, "largest_force_left_eV_per_angstrom": 0.069, "dopants": {"Mo": {"effective_coordination_number": 4.03, "oxygen_bond_angstrom": 1.789, "share_of_its_oxygens_on_Si": 0.15, "share_of_its_oxygens_on_Hf": 0.58}, "P": {"effective_coordination_number": 3.8, "oxygen_bond_angstrom": 1.533, "share_of_its_oxygens_on_Si": 0.0, "share_of_its_oxygens_on_Hf": 0.43}}, "Si_O_Si_bridges": 45, "oxygens_on_one_Si": 6, "O_O_bonds": 0}, "structure_from_the_learned_potentials": {"cell_angstrom": [10.5, 10.5, 31.0], "elements": "O O O O O Si Si O Si Si Si O Si Si O O O Si O Si Si O O Si Si Si O O O O O Si O O O O O O O O Si O O O Si O O O O O O O O Si O O O Si Si O Si Si Si O Si O Si O O O O O Hf O O O Hf O Hf O O O O O O O Hf O O O Hf Hf O O O O Hf O O O O O O Hf Hf O Hf O Hf O O Hf O O Hf Hf O O Hf O Hf O Hf O Hf O Hf O O Hf O Hf O O Hf O O O O O O O Hf Hf O O Mo O O O O Mo O O O Mo O O Mo O O Mo P O O O O O O O O P O Mo O", "tags": "1010110000001111001011010011000100110011101000010101110010110100101101102112222212121122122122212121111111122221112221122112111222121212212112111111111111111111111111111111111", "positions_angstrom": [[9.478, 7.376, 9.806], [6.463, 9.793, 5.389], [2.931, 9.722, 16.774], [7.145, 3.904, 5.77], [0.589, 4.447, 15.009], [9.38, 0.781, 9.18], [5.062, 9.721, 6.227], [4.737, 3.018, 6.313], [2.286, 0.317, 6.307], [1.471, 7.931, 7.576], [6.609, 5.971, 8.662], [3.157, 4.156, 8.043], [1.696, 6.476, 11.62], [8.553, 6.292, 10.588], [1.338, 8.245, 9.12], [0.648, 5.744, 12.628], [5.326, 6.929, 8.288], [5.747, 4.28, 6.505], [2.934, 1.334, 13.142], [3.699, 2.698, 7.503], [0.129, 8.467, 10.144], [4.196, 3.025, 11.553], [3.79, 0.089, 5.671], [0.502, 4.346, 13.415], [8.681, 3.822, 6.338], [6.807, 9.943, 8.656], [10.026, 9.995, 10.013], [2.24, 6.214, 16.705], [4.597, 8.189, 6.117], [6.177, 4.528, 8.055], [0.676, 4.201, 8.682], [3.829, 2.091, 10.214], [8.748, 3.639, 7.958], [8.982, 10.395, 5.45], [8.098, 7.24, 11.856], [6.982, 5.964, 10.194], [1.889, 9.407, 7.018], [8.011, 6.479, 7.941], [9.751, 2.213, 9.884], [7.733, 0.694, 9.153], [2.122, 4.23, 9.322], [4.516, 2.015, 8.722], [1.643, 3.45, 12.695], [9.978, 0.842, 7.666], [9.97, 1.032, 6.05], [5.452, 10.163, 7.766], [8.366, 7.775, 5.627], [2.344, 2.742, 9.986], [2.732, 6.909, 7.323], [0.904, 7.909, 11.462], [0.962, 0.732, 5.442], [3.863, 3.665, 14.074], [3.956, 0.587, 10.812], [3.859, 0.245, 12.405], [9.45, 2.54, 5.691], [2.49, 1.681, 7.18], [5.559, 7.947, 12.197], [7.912, 9.303, 5.968], [6.952, 8.376, 11.519], [6.665, 8.958, 9.997], [9.066, 6.73, 6.682], [4.083, 7.859, 12.876], [4.341, 6.862, 6.978], [4.889, 5.607, 6.073], [3.151, 2.916, 12.821], [9.337, 5.275, 6.0], [9.722, 3.723, 9.251], [3.333, 9.267, 12.557], [0.046, 7.358, 7.012], [2.081, 5.5, 10.336], [9.257, 4.825, 10.395], [7.828, 9.237, 7.602], [9.638, 9.401, 24.071], [7.457, 8.77, 18.312], [8.104, 1.518, 14.143], [0.251, 0.652, 23.792], [6.97, 7.651, 25.162], [5.819, 2.401, 25.601], [4.379, 2.4, 24.082], [3.01, 9.393, 25.544], [7.234, 6.312, 20.536], [0.566, 5.902, 25.607], [6.641, 8.975, 15.43], [5.819, 5.905, 25.601], [5.002, 4.452, 16.597], [6.346, 4.088, 21.277], [6.971, 4.152, 25.167], [3.009, 5.896, 25.555], [4.241, 9.421, 21.957], [0.252, 4.15, 23.795], [9.636, 2.402, 24.074], [0.99, 8.851, 19.413], [2.973, 0.65, 23.596], [5.499, 4.15, 23.785], [3.01, 2.392, 25.56], [1.789, 9.343, 21.337], [9.637, 5.902, 24.07], [9.845, 7.978, 19.908], [0.567, 2.399, 25.611], [9.332, 7.654, 15.744], [7.233, 9.307, 21.007], [4.931, 4.685, 19.322], [8.661, 0.588, 19.438], [3.788, 0.506, 17.91], [8.513, 2.249, 18.305], [4.259, 5.949, 21.892], [1.021, 4.838, 16.937], [5.5, 7.648, 23.776], [4.382, 5.898, 24.081], [2.976, 7.638, 23.596], [8.258, 2.405, 25.539], [8.584, 7.794, 21.34], [9.806, 10.122, 15.9], [6.724, 1.387, 21.059], [1.719, 7.647, 25.181], [1.717, 4.146, 25.187], [8.227, 4.151, 23.582], [4.863, 7.483, 20.009], [5.34, 2.605, 20.262], [8.226, 0.656, 23.582], [6.967, 0.652, 25.165], [4.135, 2.22, 21.802], [3.066, 0.493, 21.341], [8.258, 9.402, 25.532], [3.194, 7.809, 21.418], [8.642, 3.714, 19.498], [8.495, 0.623, 21.53], [2.974, 4.139, 23.603], [0.568, 9.399, 25.608], [4.384, 9.398, 24.073], [1.098, 8.412, 15.057], [1.719, 0.648, 25.183], [2.089, 0.293, 19.207], [0.255, 7.652, 23.787], [6.623, 10.339, 19.39], [5.819, 9.401, 25.595], [8.259, 5.905, 25.534], [9.569, 9.478, 22.026], [8.229, 7.649, 23.58], [9.374, 5.888, 21.932], [0.556, 8.498, 17.436], [5.497, 0.652, 23.78], [8.361, 4.236, 21.416], [2.9, 7.931, 15.993], [3.171, 6.702, 12.224], [3.407, 2.456, 18.857], [8.283, 3.556, 14.645], [7.137, 1.861, 11.597], [4.716, 7.538, 17.065], [6.527, 1.888, 18.547], [9.483, 3.699, 13.199], [6.311, 8.319, 16.955], [9.657, 5.638, 17.23], [5.454, 9.941, 17.713], [4.084, 7.652, 14.448], [7.099, 0.799, 12.883], [2.239, 7.424, 19.717], [8.525, 2.992, 16.318], [4.018, 3.296, 15.89], [7.655, 9.662, 12.31], [5.321, 0.429, 13.17], [1.579, 2.503, 19.245], [10.479, 8.831, 16.034], [4.571, 1.671, 16.303], [6.658, 3.634, 14.222], [0.183, 2.033, 18.216], [8.479, 5.435, 15.026], [4.614, 0.445, 19.871], [1.33, 4.252, 18.958], [1.44, 2.118, 20.94], [9.283, 2.46, 21.915], [8.712, 6.343, 16.272], [2.369, 3.292, 16.567], [5.469, 5.879, 20.479], [7.339, 6.586, 16.866]]}, "structure_after_r2SCAN": {"cell_angstrom": [10.5, 10.5, 31.0], "elements": "O O O O O Si Si O Si Si Si O Si Si O O O Si O Si Si O O Si Si Si O O O O O Si O O O O O O O O Si O O O Si O O O O O O O O Si O O O Si Si O Si Si Si O Si O Si O O O O O Hf O O O Hf O Hf O O O O O O O Hf O O O Hf Hf O O O O Hf O O O O O O Hf Hf O Hf O Hf O O Hf O O Hf Hf O O Hf O Hf O Hf O Hf O Hf O O Hf O Hf O O Hf O O O O O O O Hf Hf O O Mo O O O O Mo O O O Mo O O Mo O O Mo P O O O O O O O O P O Mo O", "tags": "1010110000001111001011010011000100110011101000010101110010110100101101102112222212121122122122212121111111122221112221122112111222121212212112111111111111111111111111111111111", "positions_angstrom": [[9.506, 7.373, 9.785], [6.463, 9.793, 5.389], [3.714, 9.872, 16.873], [7.145, 3.904, 5.77], [1.247, 4.719, 15.171], [9.365, 0.794, 9.173], [5.062, 9.721, 6.227], [4.737, 3.018, 6.313], [2.286, 0.317, 6.307], [1.471, 7.931, 7.576], [6.609, 5.971, 8.662], [3.157, 4.156, 8.043], [1.803, 6.607, 11.615], [8.57, 6.298, 10.57], [1.342, 8.265, 9.113], [0.871, 5.881, 12.732], [5.326, 6.929, 8.288], [5.747, 4.28, 6.505], [3.348, 1.598, 13.286], [3.699, 2.698, 7.503], [0.13, 8.492, 10.134], [4.507, 3.153, 11.467], [3.79, 0.089, 5.671], [1.024, 4.536, 13.608], [8.681, 3.822, 6.338], [6.807, 9.943, 8.656], [10.007, 10.005, 9.991], [2.884, 6.403, 16.996], [4.597, 8.189, 6.117], [6.177, 4.528, 8.055], [0.676, 4.201, 8.682], [3.936, 2.17, 10.254], [8.748, 3.639, 7.958], [8.982, 10.395, 5.45], [8.153, 7.252, 11.839], [7.003, 5.953, 10.187], [1.889, 9.407, 7.018], [8.011, 6.479, 7.941], [9.765, 2.215, 9.873], [7.716, 0.724, 9.127], [2.133, 4.275, 9.344], [4.516, 2.015, 8.722], [2.232, 3.811, 12.825], [9.978, 0.842, 7.666], [9.97, 1.032, 6.05], [5.452, 10.163, 7.766], [8.366, 7.775, 5.627], [2.443, 2.84, 10.093], [2.732, 6.909, 7.323], [0.919, 7.988, 11.456], [0.962, 0.732, 5.442], [4.568, 3.834, 14.047], [4.093, 0.696, 10.933], [4.148, 0.417, 12.55], [9.45, 2.54, 5.691], [2.49, 1.681, 7.18], [5.696, 8.124, 12.211], [7.912, 9.303, 5.968], [7.092, 8.472, 11.528], [6.737, 8.973, 9.991], [9.066, 6.73, 6.682], [4.243, 7.988, 12.924], [4.341, 6.862, 6.978], [4.889, 5.607, 6.073], [3.676, 3.145, 12.888], [9.337, 5.275, 6.0], [9.722, 3.726, 9.256], [3.575, 9.473, 12.837], [0.046, 7.358, 7.012], [2.1, 5.582, 10.327], [9.274, 4.828, 10.404], [7.828, 9.237, 7.602], [10.505, 9.576, 24.21], [8.289, 9.016, 18.312], [8.55, 1.504, 14.178], [1.118, 0.826, 23.93], [7.836, 7.825, 25.3], [6.685, 2.576, 25.74], [5.246, 2.574, 24.22], [3.877, 9.567, 25.682], [8.084, 6.466, 20.696], [1.433, 6.076, 25.746], [7.408, 9.215, 15.464], [6.686, 6.079, 25.74], [5.741, 4.684, 16.586], [7.195, 4.229, 21.412], [7.837, 4.326, 25.306], [3.876, 6.07, 25.694], [5.099, 9.592, 22.082], [1.118, 4.324, 23.933], [10.502, 2.576, 24.212], [1.82, 9.034, 19.526], [3.84, 0.824, 23.735], [6.365, 4.324, 23.924], [3.876, 2.566, 25.699], [2.652, 9.534, 21.421], [10.504, 6.076, 24.208], [10.706, 8.122, 20.047], [1.433, 2.573, 25.75], [10.14, 7.627, 15.824], [8.084, 9.436, 21.094], [5.805, 4.816, 19.429], [9.501, 0.748, 19.58], [4.558, 0.683, 17.994], [9.35, 2.387, 18.47], [5.145, 6.131, 22.014], [1.741, 4.958, 17.133], [6.367, 7.822, 23.914], [5.248, 6.072, 24.219], [3.843, 7.812, 23.734], [9.124, 2.58, 25.678], [9.45, 7.948, 21.489], [10.419, 10.156, 15.935], [7.528, 1.501, 21.174], [2.585, 7.821, 25.319], [2.583, 4.321, 25.326], [9.093, 4.326, 23.721], [5.72, 7.633, 20.105], [6.189, 2.779, 20.376], [9.093, 0.83, 23.72], [7.834, 0.826, 25.303], [4.981, 2.401, 21.917], [3.926, 0.677, 21.513], [9.124, 9.576, 25.67], [4.063, 7.986, 21.524], [9.483, 3.854, 19.65], [9.311, 0.789, 21.674], [3.84, 4.314, 23.742], [1.434, 9.574, 25.747], [5.25, 9.572, 24.212], [1.819, 8.552, 15.159], [2.585, 0.822, 25.321], [2.846, 0.492, 19.243], [1.121, 7.826, 23.925], [7.423, 10.481, 19.516], [6.685, 9.576, 25.733], [9.125, 6.08, 25.672], [10.407, 9.652, 22.152], [9.095, 7.824, 23.718], [10.238, 6.051, 22.068], [1.28, 8.68, 17.536], [6.363, 0.826, 23.918], [9.205, 4.408, 21.569], [3.581, 8.047, 16.167], [3.295, 6.969, 12.104], [4.189, 2.638, 18.933], [8.84, 3.586, 14.811], [7.547, 1.989, 11.697], [5.505, 7.742, 17.005], [7.347, 2.035, 18.682], [10.103, 3.67, 13.439], [7.094, 8.558, 16.995], [10.307, 5.659, 17.39], [6.209, 10.083, 17.837], [4.395, 7.554, 14.44], [7.474, 0.877, 12.938], [3.104, 7.638, 19.807], [9.189, 2.963, 16.417], [4.798, 3.493, 15.882], [7.9, 9.734, 12.239], [5.67, 0.583, 13.198], [2.392, 2.65, 19.371], [11.185, 8.925, 16.126], [5.313, 1.87, 16.379], [7.192, 3.63, 14.426], [0.995, 2.27, 18.255], [9.084, 5.436, 15.211], [5.392, 0.619, 19.966], [2.149, 4.412, 19.127], [2.279, 2.248, 21.064], [10.111, 2.62, 22.05], [9.415, 6.404, 16.412], [3.164, 3.545, 16.571], [6.325, 6.029, 20.586], [8.064, 6.772, 16.975]]}, "run_times": ["melt and quench of 2 cells with the learned potential PET-MAD, 64 runs (175 atoms): 2,249 to 5,786 s each on 4 vCPUs (AMD EPYC, Intel Xeon).", "r²SCAN relaxation, 127 runs (175 atoms): 171 to 1,363 s each on 16 vCPUs (AMD EPYC, Intel Xeon).", "HSE06 single point, 3 runs (175 atoms): 626 to 751 s each on 16 vCPUs (AMD EPYC).", "r²SCAN relaxation (175 atoms): 1,046 s on 16 vCPUs (Intel Xeon)."]}